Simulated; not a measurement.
{"formula": "La3FeGa3Ge2", "space_group": "P-62m", "property": "Bader charges", "method": {"name": "r²SCAN, with Bader's analysis of the density", "program": "our DFT code", "known_error": "In our tests on over 100 crystals, our DFT code's and VASP's mean charges of an element differed by 0.01 e in the median, and by about 0.3 e at most, in perchlorates, where our DFT code's match a calculation with all the electrons."}, "notes": ["A Bader charge is not an oxidation state: in a salt it's usually smaller, and in an alloy it also counts how the atoms share the space.", "Our own script averages the atoms' charges, and gives any maximum of the density on a bond between two like atoms of a non-metal or metalloid to those atoms.", "Electrons between the atoms, as in an electride, count as an atom's unless the density has a maximum there.", "The remaining notes are on the crystal's structure and ground state.", "r²SCAN puts the magnetic metals Cr, Fe and Co too low in energy beside many of their compounds, so one that has been made can seem unstable, most of all where that element is among its competing phases.", "r²SCAN can give a metal moments that are too large, or that the real one lacks, and can choose the wrong order."], "caution": "The crystal's structure or ground state is in some doubt; see the notes after the results.", "values": {"mean_charges_e": {"La": 1.37, "Fe": -0.36, "Ga": -0.36, "Ge": -1.33}, "mean_basin_volumes_Å3": {"La": 22.7, "Fe": 17.1, "Ga": 20.9, "Ge": 27.0}}, "structure": {"cell": {"a": 7.326, "c": 4.343}, "sites": [["La", "3f", 0.4015, 0, 0], ["Fe", "1a", 0, 0, 0], ["Ga", "3g", 0.7808, 0, 0.5], ["Ge", "2d", "1/3", "2/3", 0.5]], "relaxed_in": "r²SCAN", "starting_structure": "a calculated one from the Alexandria database"}, "ground_state": {"method": "r²SCAN", "program": "our DFT code", "energy_above_hull_meV_per_atom": 141, "magnetic_order": "antiferromagnetic"}, "notes_on_the_results": {"notes": ["The remaining notes are on the crystal's structure and ground state.", "In its magnetic order, a distortion shifts atoms by up to 0.07 Å, which is averaged out in the structure that is given."]}, "run_times": {"this_property": ["Our DFT code, r²SCAN single point with Bader charges (36 atoms, 144 k-points, spin-polarised): 10 min on 16 vCPUs (Intel Xeon)."]}}